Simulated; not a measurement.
{"formula": "Pd12AlSn3", "space_group": "P4/mmm", "property": "electric field gradients and quadrupole couplings", "method": {"name": "r²SCAN", "program": "our DFT code", "known_error": "In our tests on 74 crystals, 83 quadrupole couplings of various elements lay typically 10% from the measured ones, and within 25% four times in five, though small ones can be far off."}, "notes": ["The gradients are for atoms at rest. Vzz is the tensor's principal value of largest size. A coupling is the size of eQVzz/h, for the isotope's tabulated quadrupole moment Q (Stone, IAEA, INDC(NDS)-0833, 2021). A site's number counts its element's sites in the structure's order.", "Spin–orbit coupling is left out, which can move the gradients at and beside Sn. In our tests it moved some heavy elements' by next to nothing, and Bi's in Bi₂Se₃ by over half."], "caution": "Some of these results are doubtful; see the notes after them.", "values": {"sites": {"Pd1": {"Vzz_1e21_V_per_m2": -5.14, "asymmetry": 0.0, "isotope": "105Pd", "quadrupole_coupling_size_MHz": 82.0, "highest_NQR_line_MHz": 24.6}, "Pd2": {"Vzz_1e21_V_per_m2": -8.0, "asymmetry": 0.0, "isotope": "105Pd", "quadrupole_coupling_size_MHz": 128, "highest_NQR_line_MHz": 38.3}, "Pd3": {"Vzz_1e21_V_per_m2": -7.59, "asymmetry": 0.0, "isotope": "105Pd", "quadrupole_coupling_size_MHz": 121, "highest_NQR_line_MHz": 36.3}, "Pd4": {"Vzz_1e21_V_per_m2": -6.69, "asymmetry": 0.06, "isotope": "105Pd", "quadrupole_coupling_size_MHz": 107, "highest_NQR_line_MHz": 32.0}, "Pd5": {"Vzz_1e21_V_per_m2": -8.05, "asymmetry": 0.07, "isotope": "105Pd", "quadrupole_coupling_size_MHz": 129, "highest_NQR_line_MHz": 38.5}, "Al": {"Vzz_1e21_V_per_m2": -0.05, "asymmetry": 0.0, "Vzz_axis": "along c", "isotope": "27Al", "quadrupole_coupling_size_MHz": 0.188, "highest_NQR_line_MHz": 0.056}, "Sn1": {"Vzz_1e21_V_per_m2": null}, "Sn2": {"Vzz_1e21_V_per_m2": 0.75, "asymmetry": 0.0}}}, "structure": {"cell": {"a": 3.979, "c": 15.812}, "sites": [["Pd", "1a", 0, 0, 0], ["Pd", "1b", 0, 0, 0.5], ["Pd", "2g", 0, 0, 0.2459], ["Pd", "4i", 0, 0.5, 0.1176], ["Pd", "4i", 0, 0.5, 0.3727], ["Al", "1c", 0.5, 0.5, 0], ["Sn", "1d", 0.5, 0.5, 0.5], ["Sn", "2h", 0.5, 0.5, 0.2444]], "relaxed_in": "r²SCAN", "starting_structure": "a calculated one from the Alexandria database"}, "ground_state": {"method": "r²SCAN", "program": "our DFT code", "energy_above_hull_meV_per_atom": 18, "magnetic_order": "none"}, "notes_on_the_results": {"notes": ["In 10²¹ V/m², Vzz comes out as −0.1 (asymmetry 0.00) at Sn1. That isn't given as a value, since it changes much with the k-points.", "At Al, a coarser mesh of k-points changes the gradient by 10%.", "By Löwdin's projections, Al's p orbital along the axis of Vzz holds 0.67 electrons, and the two across it 0.68 each on average. These counts move charge from anions to cations, so they compare only between sites with like neighbours, and to about 0.03 electron. In our tests an imbalance of under 0.2 electron followed the gradient poorly.", "The gradient at Pd1, Pd2, Pd3, Pd4 and Pd5 is what is left of large parts that cancel. In our repeats of gradients over 0.3 × 10²¹ V/m² that passed our other checks, our DFT code's and VASP's sizes differed by over a quarter at 3 of 36 sites of Pd and 12 of 55 of Pt.", "At Pd1, Pd2, Pd3, Pd4, Pd5 and Sn2, a coarser mesh of k-points may change the gradient by up to a quarter, or by 0.04 × 10²¹ V/m² where it is small."]}, "run_times": {"this_property": ["Our DFT code, r²SCAN single point with electric field gradients (16 atoms, 768 k-points): 32 s on 16 vCPUs (Intel Xeon).", "Our DFT code, r²SCAN single point with electric field gradients (16 atoms, 392 k-points): 1.8 min on 4 vCPUs (Intel Xeon).", "Our DFT code, r²SCAN single point (16 atoms, 864 k-points): 47 s on 16 vCPUs (Intel Xeon).", "Together these used 28 vCPU-minutes."]}}